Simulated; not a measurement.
{"formula": "InGe2NbO8", "space_group": "I-4m2", "property": "infrared spectrum", "method": {"name": "r²SCAN, from the harmonic vibrations at Γ and the Born charges", "program": "dft", "known_error": "In our tests of r²SCAN on 200 measured infrared and Raman lines of 41 crystals, half of the frequencies were within 1.6% and nine in ten within 7%, soft ones worst, but no intensity was compared with a measurement."}, "notes": ["By symmetry, the optical modes are 4A1 + 2B1, seen in Raman spectra alone; 7B2 + 9E, seen in both Raman and infrared spectra; and 2A2, seen in neither.", "Only a few kinds of bond are examined in naming a mode's motion, so it may also stretch others.", "The lines are at their harmonic, transverse frequencies. Stability away from Γ wasn't calculated. Intensities are areas, averaged over directions and for a mole of the formula as it's written. A relative one has the largest as 100, and is null where symmetry forbids the line. Brackets give the direction of the field that is absorbed. Only the main shares of the kinetic energy are given.", "The remaining notes are on the crystal's structure and ground state.", "In a wide-gap oxide of Ti, V, Nb, Ta, Mo or W, the gap in r²SCAN is typically 0 to 15% below the measured edge of absorption, by our tests."], "structure": {"cell": {"a": 6.615, "c": 6.268}, "sites": [["In", "2a", 0, 0, 0], ["Ge", "2b", 0, 0, 0.5], ["Ge", "2c", 0, 0.5, 0.25], ["Nb", "2d", 0, 0.5, 0.75], ["O", "8i", 0.1987, 0, 0.3167], ["O", "8i", 0.3187, 0, 0.9527]], "relaxed_in": "r²SCAN", "starting_structure": "a calculated one from the Alexandria database"}, "values": {"infrared_active_lines": 16, "strongest_line_cm-1": 697, "its_intensity_km_per_mol": 4635, "total_intensity_km_per_mol": 11673, "highest_polar_longitudinal_frequency_cm-1": 898, "lines": [{"frequency_cm-1": 106, "symmetry": "A2", "relative_intensity": null, "raman_active": false, "kinetic_energy": "O 100%", "motion": "turns GeO₄ groups"}, {"frequency_cm-1": 142, "symmetry": "E (⊥ c)", "relative_intensity": 5, "raman_active": true, "kinetic_energy": "Ge 43%, In 29%, O 20%"}, {"frequency_cm-1": 143, "symmetry": "B2 (∥ c)", "relative_intensity": 1, "raman_active": true, "kinetic_energy": "In 68%, Nb 20%"}, {"frequency_cm-1": 172, "symmetry": "E (⊥ c)", "relative_intensity": 7, "raman_active": true, "kinetic_energy": "O 86%", "motion": "turns GeO₄ groups"}, {"frequency_cm-1": 201, "symmetry": "B1", "relative_intensity": null, "raman_active": true, "kinetic_energy": "O 100%", "motion": "bends GeO₄ groups"}, {"frequency_cm-1": 229, "symmetry": "A2", "relative_intensity": null, "raman_active": false, "kinetic_energy": "O 100%", "motion": "turns GeO₄ groups"}, {"frequency_cm-1": 247, "symmetry": "E (⊥ c)", "relative_intensity": 3, "raman_active": true, "kinetic_energy": "Ge 52%, In 28%, O 20%"}, {"frequency_cm-1": 256, "symmetry": "E (⊥ c)", "relative_intensity": 51, "raman_active": true, "kinetic_energy": "O 61%, Nb 30%"}, {"frequency_cm-1": 291, "symmetry": "B2 (∥ c)", "relative_intensity": 31, "raman_active": true, "kinetic_energy": "Nb 52%, O 38%", "motion": "stretches Nb–O"}, {"frequency_cm-1": 301, "symmetry": "B2 (∥ c)", "relative_intensity": 2, "raman_active": true, "kinetic_energy": "Ge 73%, O 22%", "motion": "shifts GeO₄ groups"}, {"frequency_cm-1": 314, "symmetry": "E (⊥ c)", "relative_intensity": 2, "raman_active": true, "kinetic_energy": "Nb 38%, O 27%, Ge 26%"}, {"frequency_cm-1": 373, "symmetry": "B1", "relative_intensity": null, "raman_active": true, "kinetic_energy": "O 100%", "motion": "bends GeO₄ groups"}, {"frequency_cm-1": 378, "symmetry": "A1", "relative_intensity": null, "raman_active": true, "kinetic_energy": "O 100%", "motion": "bends GeO₄ groups"}, {"frequency_cm-1": 379, "symmetry": "E (⊥ c)", "relative_intensity": 3, "raman_active": true, "kinetic_energy": "O 93%", "motion": "turns GeO₄ groups"}, {"frequency_cm-1": 426, "symmetry": "B2 (∥ c)", "relative_intensity": 14, "raman_active": true, "kinetic_energy": "Ge 47%, O 46%", "motion": "bends GeO₄ groups"}, {"frequency_cm-1": 439, "symmetry": "E (⊥ c)", "relative_intensity": 0, "raman_active": true, "kinetic_energy": "O 89%", "motion": "bends GeO₄ groups"}, {"frequency_cm-1": 529, "symmetry": "A1", "relative_intensity": null, "raman_active": true, "kinetic_energy": "O 100%", "motion": "bends GeO₄ groups"}, {"frequency_cm-1": 540, "symmetry": "B2 (∥ c)", "relative_intensity": 6, "raman_active": true, "kinetic_energy": "O 86%", "motion": "bends GeO₄ groups"}, {"frequency_cm-1": 697, "symmetry": "E (⊥ c)", "relative_intensity": 100, "raman_active": true, "kinetic_energy": "O 87%", "motion": "stretches Ge–O antisymmetrically"}, {"frequency_cm-1": 780, "symmetry": "B2 (∥ c)", "relative_intensity": 25, "raman_active": true, "kinetic_energy": "O 87%", "motion": "stretches Ge–O antisymmetrically"}, {"frequency_cm-1": 787, "symmetry": "E (⊥ c)", "relative_intensity": 0, "raman_active": true, "kinetic_energy": "O 90%", "motion": "stretches Ge–O antisymmetrically"}, {"frequency_cm-1": 871, "symmetry": "A1", "relative_intensity": null, "raman_active": true, "kinetic_energy": "O 100%", "motion": "stretches Ge–O symmetrically"}, {"frequency_cm-1": 878, "symmetry": "B2 (∥ c)", "relative_intensity": 3, "raman_active": true, "kinetic_energy": "O 88%", "motion": "stretches Ge–O antisymmetrically"}, {"frequency_cm-1": 908, "symmetry": "A1", "relative_intensity": null, "raman_active": true, "kinetic_energy": "O 100%", "motion": "stretches Ge–O symmetrically"}]}, "ground_state": {"method": "r²SCAN", "program": "dft", "energy_above_hull_meV_per_atom": 97, "magnetic_order": "none"}, "notes_on_the_results": {"notes": ["The Born charges, as means over directions and each element's atoms, are 3.72 for In, 3.77 for Ge, 6.33 for Nb and −2.20 for O. A line's dipole needn't follow from the mean Born charges, since their principal values run from 2.55 to 4.87 for Ge and from −4.35 to −1.12 for O."]}, "run_times": {"this_property": ["r²SCAN DFPT Γ-point phonons, permittivity and Born charges with their ground state (12 atoms, 4×4×4 k-mesh, further k-points of its own for the field's response): 20 s on 16 vCPUs (Intel Xeon)."]}}